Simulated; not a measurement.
{"formula": "Ca5Pd2Sb", "space_group": "I4/mcm", "property": "Bader charges", "method": {"name": "r²SCAN, with Bader's analysis of the density", "program": "our DFT code", "known_error": "In our tests on over 100 crystals, our DFT code's and VASP's mean charges of an element differed by 0.01 e in the median, and by about 0.3 e at most, in perchlorates, where our DFT code's match a calculation with all the electrons."}, "notes": ["A Bader charge is not an oxidation state: in a salt it's usually smaller, and in an alloy it also counts how the atoms share the space.", "Our own script averages the atoms' charges, and gives any maximum of the density on a bond between two like atoms of a non-metal or metalloid to those atoms.", "Electrons between the atoms, as in an electride, count as an atom's unless the density has a maximum there.", "The values leave out spin–orbit coupling."], "values": {"mean_charges_e": {"Ca": 1.29, "Pd": -2.06, "Sb": -2.31}, "mean_basin_volumes_Å3": {"Ca": 16.8, "Pd": 40.7, "Sb": 57.6}}, "structure": {"cell": {"a": 7.849, "c": 14.485}, "sites": [["Ca", "4c", 0, 0, 0], ["Ca", "16l", 0.1695, 0.6695, 0.137], ["Pd", "8h", 0.3765, 0.8765, 0], ["Sb", "4a", 0, 0, 0.25]], "relaxed_in": "r²SCAN", "starting_structure": "a calculated one, made by putting other elements into a structure from the Materials Project or the Crystallography Open Database and relaxing it with the learned potential PET-OMat"}, "ground_state": {"method": "r²SCAN", "program": "our DFT code", "energy_above_hull_meV_per_atom": 24, "magnetic_order": "none"}, "run_times": {"this_property": ["Our DFT code, r²SCAN single point with Bader charges (16 atoms, 200 k-points): 41 s on 4 vCPUs (AMD EPYC)."]}}